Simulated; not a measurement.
{"formula": "NaTlUBr6", "space_group": "P-31c", "property": "Bader charges", "method": {"name": "r²SCAN+U (U = 1 eV on uranium), with Bader's analysis of the density", "program": "our DFT code", "known_error": "In our tests on over 100 crystals, our DFT code's and VASP's mean charges of an element differed by 0.01 e in the median, and by about 0.3 e at most, in perchlorates, where our DFT code's match a calculation with all the electrons."}, "notes": ["A Bader charge is not an oxidation state: in a salt it's usually smaller, and in an alloy it also counts how the atoms share the space.", "Our own script averages the atoms' charges, and gives any maximum of the density on a bond between two like atoms of a non-metal or metalloid to those atoms.", "The values leave out spin–orbit coupling.", "The remaining notes are on the crystal's structure and ground state.", "The ground state's moments on uranium are the spins alone, without the orbital moments that spin–orbit coupling brings. The real moments on uranium, and their order, may be quite different, or they may vanish.", "In our tests on UO₂, CeO₂ and CeF₃, the gap in r²SCAN+U was about 1 to 3 eV too narrow (against the measured gaps in Chen and Kaltsoyannis, J. Phys. Chem. C 126, 11426, 2022; Lukens et al., Chemical Science, 2023; and Itoh et al., Journal of Luminescence, 2009).", "With spin–orbit coupling a gap in r²SCAN+U is usually too narrow, so it needn't be nearer the real one than the gap without.", "r²SCAN+U can choose the wrong magnetic order, or give one to a crystal that really has none."], "caution": "The crystal's structure or ground state is in some doubt; see the notes after the results.", "values": {"mean_charges_e": {"Na": 0.88, "Tl": 0.75, "U": 2.27, "Br": -0.65}, "mean_basin_volumes_Å3": {"Na": 9.8, "Tl": 34.5, "U": 20.3, "Br": 43.6}}, "structure": {"cell": {"a": 7.456, "c": 14.088}, "sites": [["Na", "2c", "1/3", "2/3", 0.25], ["Tl", "2b", 0, 0, 0], ["U", "2d", "2/3", "1/3", 0.25], ["Br", "12i", 0.0175, 0.3748, 0.634]], "relaxed_in": "r²SCAN+U (U = 1 eV on uranium)", "starting_structure": "a calculated one from the Alexandria database"}, "ground_state": {"method": "r²SCAN+U", "program": "our DFT code", "energy_above_hull_meV_per_atom": 13, "magnetic_order": "ferromagnetic", "kind_of_order_is_decided_in_this_method": false}, "notes_on_the_results": {"notes": ["The basins leave out 4% of the cell, where the density is under 0.001 electrons per bohr³.", "The remaining notes are on the crystal's structure and ground state.", "The magnetic order is undecided, since the lowest states are too close to rank with confidence. The spins lie 7.5 Å or more apart and hardly couple, so they would be paramagnetic at all but the lowest temperatures.", "The gap depends on the order: in r²SCAN+U and on the same k-points, another state, with opposed spins and no net moment, has a gap that is 0.09 eV wider."]}, "run_times": {"this_property": ["Our DFT code, r²SCAN+U single point with Bader charges (18 atoms, 75 k-points, spin-polarised): 28 s on 16 vCPUs (Intel Xeon)."]}}